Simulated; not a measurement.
{"formula": "RuRh5", "space_group": "Cmmm", "property": "electric field gradients and quadrupole couplings", "method": {"name": "r²SCAN", "program": "dft", "known_error": "In our tests on 74 crystals, 83 quadrupole couplings of various elements lay typically 10% from the measured ones, and within 25% four times in five, though small ones can be far off."}, "notes": ["The gradients are for atoms at rest. Vzz is the tensor's principal value of largest size. A coupling is the size of eQVzz/h, for the isotope's tabulated quadrupole moment Q (Stone, IAEA, INDC(NDS)-0833, 2021). A site's number counts its element's sites in the structure's order."], "caution": "Some of these results are doubtful; see the notes after them.", "structure": {"cell": {"a": 3.793, "b": 11.396, "c": 3.797}, "sites": [["Ru", "2a", 0, 0, 0], ["Rh", "2c", 0.5, 0, 0.5], ["Rh", "4i", 0, 0.3371, 0], ["Rh", "4j", 0, 0.1661, 0.5]], "relaxed_in": "r²SCAN", "starting_structure": "a calculated one from the Alexandria database"}, "values": {"sites": {"Ru": {"Vzz_1e21_V_per_m2": 0.41, "asymmetry": 0.8, "Vzz_axis": "along c", "isotope": "101Ru", "quadrupole_coupling_size_MHz": 4.52, "highest_NQR_line_MHz": 1.24}, "Rh1": {"Vzz_1e21_V_per_m2": -0.4, "asymmetry": 0.16}, "Rh2": {"Vzz_1e21_V_per_m2": -0.56, "asymmetry": 0.01}, "Rh3": {"Vzz_1e21_V_per_m2": 0.22, "asymmetry": 0.24}}}, "ground_state": {"method": "r²SCAN", "program": "dft", "energy_above_hull_meV_per_atom": 13, "magnetic_order": "none"}, "notes_on_the_results": {"notes": ["By Löwdin's projections, Ru's d orbitals hold 7.16 electrons, and dxy + dx²−y² − (dxz + dyz)/2 − dz² is −0.02, with z along the axis of Vzz. These counts move charge from anions to cations, so they compare only between sites with like neighbours, and to about 0.03 electron. A positive imbalance makes Vzz more positive, but uneven p orbitals, which aren't counted, often outweigh it.", "At Rh1, Rh2 and Rh3, a coarser mesh of k-points may change the gradient by up to a quarter, or by 0.04 × 10²¹ V/m² where it is small."]}, "run_times": {"this_property": ["r²SCAN single point with electric field gradients (6 atoms, 4,500 k-points): 21 s on 16 vCPUs (AMD EPYC).", "r²SCAN single point with electric field gradients (6 atoms, 2,304 k-points): 35 s on 4 vCPUs (AMD EPYC).", "r²SCAN single point (6 atoms, 972 k-points): 33 s on 4 vCPUs (Intel Xeon).", "Together these used 10 vCPU-minutes."]}}